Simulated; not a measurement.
{"title": "On chlorinated monoclinic HfO₂(-111), with 9.2 Cl per nm², one Hf atom takes 2 PF₃", "sort": "ligand addition", "process": "A model of a step in thermal atomic layer etching. Materials and reagents are varied systematically, so this pair needn't be a known or workable etch.", "surface": "chlorinated monoclinic HfO₂(-111), with 9.2 Cl per nm². The reacting atom is one of the top Hf atoms, chosen for its bonds to Cl. As prepared it has 4 O and 3 Cl as neighbours, of which no Cl is terminal. But the starting surface here is a rebuilt form that a search found, 0.76 eV below the prepared one in r²SCAN+rVV10, in which the Hf atom has already come out onto the surface, 3.2 Å from its site, and has 5 Cl and 1 O as neighbours. Some O and Cl have also changed sites.", "notation": "Each energy is that of its equation's right side less the left, so it's negative where energy is released. What isn't in square brackets is a gas.", "series": [{"series": "On chlorides, heavier halides and chlorinated surfaces, a metal atom takes 2 PF₃", "what_changes": "the surface", "here": "chlorinated monoclinic HfO₂(-111), with 9.2 Cl per nm²"}, {"series": "On chlorinated monoclinic HfO₂(-111), with 9.2 Cl per nm², one Hf atom takes 2 of a neutral base", "what_changes": "the ligand", "here": "PF₃"}, {"series": "On chlorinated monoclinic HfO₂(-111), with 9.2 Cl per nm², one Hf atom takes one PF₃ after another", "what_changes": "their number", "here": 2}], "method": {"slab": "The slab was cut from the bulk crystal, with 3 trilayers, of which the lowest is held. Some of the top layer's O were each exchanged for two Cl, at places that were sought with the learned potential PET-MAD and ranked in r²SCAN+rVV10. Its back has the same ending, which is held too. For this record DFT relaxed all but the 42 held atoms of the slab's 120 (Hf₃₆O₆₀Cl₂₄), in a periodic cell of 11.87 by 12.09 Å at 114° (1.31 nm²) that is 30 Å high.", "dft": "Plane-wave PAW DFT in our DFT code, with a cutoff of 570 eV (around which the plane waves fade out), the Γ point alone, Gaussian smearing of 0.02 eV and a dipole correction. Each gas is one molecule in a box, at the same cutoff. Structures were converged on r²SCAN+rVV10's own forces, to 0.03 eV/Å unless a doubt says otherwise, by our optimiser, in which a learned potential only chooses the next point. Each energy is then a single point with a search for lower electronic states, magnetic ones included. The values in HSE06-D3(BJ), rev-vdW-DF2, RPBE and ωB97M-V are such single points on r²SCAN+rVV10's structures, and not those methods' own minima or saddles. RPBE has no dispersion term, so can put a state that dispersion binds, as it does a large adsorbed molecule, far too high.", "search": "Each changed surface was searched with the potential PET-MAD-S 1.6, learned from r²SCAN without spin, with D3(BJ) added, in 288 to 528 relaxations from random starts, short hot dynamics, ligands placed anew and hops of anions. Only forms in which every ligand is whole and bonded to the reacting atom, and no other metal atom has moved by over 1.6 Å, were counted. Those counts include a deeper search, from new starts and with more moves of anions, for the starting surface and the surface without its Hf atom and 4 Cl. The prepared surface stays the start unless DFT puts another form over 0.1 eV lower. The vacancy was also searched without the limit on moves, which gained 0.1 eV at most. More starts were then made from these states' forms and their relatives' (with other ligands, or more or fewer, on this slab or a like one), and most were first relaxed and ranked with a second learned potential. Such a start led DFT to the given form of [the starting surface]. This record's counts and times leave out that ranking, and the starts that weren't kept. Molecules' shapes and spins were searched with the learned potential OrbMol-v2. DFT relaxed the lowest one or few of each, and its own lowest is given. A lower form may exist."}, "known_errors": ["This sort of step hasn't been checked against measurements on surfaces.", "A search with twice the effort and another seed led DFT to a form of one of the changed surfaces over 0.1 eV lower in 11 of 46 repeated cases (by up to 1.33 eV). Those repeats were made without any deeper search. On halides, slabs with 1.5 to 2.1 times the atoms changed 12 cases' energies by 0.076 eV on average (2.1% of their mean size), and by at most 0.22. VASP, on the same structures and where it found the same total moments, changed 26 cases' energies by 0.035 eV on average (1.3% of their mean size), and by at most 0.18. A finer k-mesh changed 24 cases' energies by 0.007 eV on average (0.2% of their mean size), and by at most 0.08.", "With two or more ligands on the atom, one search alone can miss a far lower form. ", "Molecules and crystals passed our check of the changes between like cases, against measured or tabulated enthalpies, which include the vibrations that these energies lack. r²SCAN+rVV10's mean errors, with their shares of the enthalpies' mean size, were 0.17 eV (5%) for 19 sublimations of halides, 0.10 eV (9%) for 13 gaseous dimers and adducts, 0.31 eV (33%) for 9 gas reactions that each exchange two to four F for Cl (half of it from InF₃ alone) and 0.33 eV (35%) for 4 reactions that form gaseous acetylacetonates. In the first two groups its values mostly lie above the enthalpies. On r²SCAN+rVV10's structures the four shares were 4, 8, 50 and 52% in HSE06-D3(BJ); 11, 10, 39 and 46% in rev-vdW-DF2; 43, 42, 41 and 53% in RPBE; 4, 5, 35 and 24% in ωB97M-V.", "Energies are electronic ones, extrapolated to no smearing, with no zero-point, thermal or entropy terms and no spin–orbit coupling. They hold for this slab and coverage, and the slab's size wasn't varied for this case.", "These are differences between minima. No barrier was calculated, nor any decomposition of the ligands, and each gas is the one written molecule, though some would condense or form larger ones."], "doubts": ["Its Cl are crowded, as close as about 3 Å, so taking one off also releases strain."], "values": [{"quantity": "energy for the atom to leave as its plain halide", "definition": "[the starting surface] → [the surface without its Hf atom and 4 Cl] + HfCl₄", "eV": {"r²SCAN+rVV10": 2.27, "HSE06-D3(BJ)": 2.53, "rev-vdW-DF2": 1.85, "RPBE": 0.02, "ωB97M-V": 2.51}, "agreement": "The 4 methods with dispersion agree on the sign, and span 0.68 eV, or 30% of r²SCAN+rVV10's value."}, {"quantity": "energy of the whole removal from this site", "definition": "[the starting surface] + 2 PF₃ → [the surface without its Hf atom and 4 Cl] + HfCl₄(PF₃)₂", "eV": {"r²SCAN+rVV10": 1.62, "HSE06-D3(BJ)": 1.97, "rev-vdW-DF2": 1.53, "ωB97M-V": 2.11}}], "notes": ["In 144 relaxations, from the site as it was prepared, the potential found no minimum for the Hf atom with 1 PF₃ on it, or for a state on the way to it. Most often a ligand was no longer bonded to the reacting atom. So the values that need it aren't given.", "In 144 relaxations, from the site as it was prepared, the potential found no minimum for the Hf atom with 2 PF₃ on it, or for a state on the way to it. Most often a ligand was no longer bonded to the reacting atom. So the values that need it aren't given.", "Around the vacancy, 1 of the surface's own O has changed site. That state's energy includes this, on which the methods can differ much."], "states": {"about": "All of these are r²SCAN+rVV10's, unless a key names another method. An atom's number is its place in the cell, and a bonded neighbour is any atom within about 1.3 times the sum of the covalent radii. A slab's gap and edges are those of the whole thin slab at its k-points, surface states and underside included, so they aren't the material's own. Where a molecule has no bound empty level, its LUMO is a state of its box. The dipole is the whole cell's, and is positive where its positive end is on top. Numbers differ from state to state. Positions are those of the reacting atom, its ligands and their bonded neighbours, or of the atoms around a vacancy, with the vacuum along +z.", "each": [{"state": "the starting surface", "formula": "Hf₃₆O₆₀Cl₂₄", "other_starts_relaxed_by_dft_lie_higher_by_eV": [0.72, 0.72, 0.75, 0.76], "bonded_neighbours_Å": {"Hf107": "O104 2.06, Cl109 2.29, Cl110 2.34, Cl120 2.50, Cl114 2.52, Cl116 2.86"}, "bonds_that_tie_it_to_the_surface_Å": {"Hf107": [2.06, 2.5, 2.52, 2.86]}, "bader_charges_e": {"Hf107": 2.5}, "gap_eV": {"r²SCAN+rVV10": 3.55, "HSE06-D3(BJ)": 4.51}, "band_edges_from_the_vacuum_eV": {"r²SCAN+rVV10": {"highest_filled": -7.9, "lowest_empty": -4.36}, "HSE06-D3(BJ)": {"highest_filled": -8.5, "lowest_empty": -4.0}}, "dipole_e_Å": -0.1, "positions_Å": "O104 6.71 9.08 15.71; Hf107 6.29 8.54 17.65; Cl109 7.94 8.76 19.23; Cl110 4.61 7.65 19.00; Cl114 7.03 6.25 16.92; Cl116 3.93 8.69 16.04; Cl120 5.54 10.93 17.63"}, {"state": "PF₃", "formula": "PF₃", "bader_charges_e": {"P1": 2.46}}, {"state": "the surface without its Hf atom and 4 Cl", "formula": "Hf₃₅O₆₀Cl₂₀", "other_starts_relaxed_by_dft_lie_higher_by_eV": [0.0, 0.34, 0.34, 0.5], "bonded_neighbours_Å": {"Cl115": "Hf94 2.48, Hf101 2.60", "O104": "Hf88 1.93, Hf101 1.98", "Hf101": "O104 1.98, O98 1.98, O77 2.00, O93 2.15, O87 2.29, Cl115 2.60", "Hf94": "O99 2.06, O85 2.11, O82 2.12, O93 2.16, O73 2.22, Cl115 2.48, Cl111 2.68", "Cl108": "Hf59 2.53, Hf89 2.55", "Cl109": "Hf95 2.54, Hf100 2.62", "Hf89": "O105 2.04, O80 2.05, O85 2.20, O83 2.25, O71 2.34, Cl114 2.38, Cl108 2.55", "Hf88": "O104 1.93, O84 2.08, O92 2.14, O79 2.20, O72 2.24, O87 2.26, Cl113 2.69"}, "gap_eV": {"r²SCAN+rVV10": 3.48, "HSE06-D3(BJ)": 4.45}, "dipole_e_Å": 0.34, "positions_Å": "Hf88 2.24 9.04 14.48; Hf89 7.80 5.41 14.71; Hf94 8.46 9.37 14.71; Hf101 5.12 10.62 14.81; O104 3.85 9.27 15.52; Cl108 5.81 6.82 13.96; Cl109 3.71 5.14 16.27; Cl115 6.57 9.03 16.29"}, {"state": "HfCl₄(PF₃)₂", "formula": "HfP₂Cl₄F₆", "bonded_neighbours_Å": {"Hf1": "Cl3 2.33, Cl2 2.33, Cl5 2.38, Cl4 2.38, P6 2.83, P10 2.83"}, "bader_charges_e": {"Hf1": 2.39, "Cl2": -0.6, "Cl3": -0.6, "Cl4": -0.62, "Cl5": -0.62, "P6": 2.47, "P10": 2.47}, "homo_lumo_gap_eV": {"r²SCAN+rVV10": 4.42, "HSE06-D3(BJ)": 5.3}, "positions_Å": "Hf1 9.05 10.06 9.92; Cl2 8.88 12.19 10.84; Cl3 10.13 8.82 11.57; Cl4 10.75 10.32 8.27; Cl5 6.81 9.26 10.05; P6 7.73 11.37 7.79; F7 6.34 12.01 8.06; F8 7.38 10.51 6.54; F9 8.43 12.57 7.10; P10 9.15 7.54 8.62; F11 10.54 6.90 8.36; F12 8.54 7.46 7.19; F13 8.44 6.33 9.28"}, {"state": "HfCl₄", "formula": "HfCl₄", "bonded_neighbours_Å": {"Hf1": "Cl5 2.30, Cl4 2.30, Cl2 2.30, Cl3 2.30"}, "bader_charges_e": {"Hf1": 2.39, "Cl5": -0.6}}]}, "run_times": ["r²SCAN+rVV10 relaxation in our DFT code, with the learned potential PET-MAD choosing the steps, 17 runs (115 to 120 atoms): 49 to 124 s each on 16 vCPUs (AMD EPYC, AMD EPYC 9755).", "r²SCAN+rVV10 single point in our DFT code, with a search for lower electronic states, 17 runs (115 to 120 atoms): 109 to 306 s each on 16 vCPUs (AMD EPYC, AMD EPYC 9755).", "search for low forms with the learned potential PET-MAD and D3(BJ), 3 runs (115 to 120 atoms): 1,018 to 2,936 s each on 16 vCPUs (AMD EPYC, Intel Xeon).", "search for low forms with the learned potential PET-MAD and D3(BJ), 3 runs (115 to 120 atoms): 1,703 to 2,134 s each on 32 vCPUs (AMD EPYC, Intel Xeon).", "rev-vdW-DF2 single point in our DFT code, with a search for lower electronic states, 3 runs (115 to 120 atoms): 59 to 175 s each on 16 vCPUs (AMD EPYC, AMD EPYC 9755).", "RPBE single point in our DFT code, with a search for lower electronic states, 3 runs (115 to 120 atoms): 42 to 152 s each on 16 vCPUs (AMD EPYC, AMD EPYC 9755).", "HSE06-D3(BJ) single point in our DFT code, with a search for lower electronic states (120 atoms): 22 s on one H100.", "ωB97M-V single point in our DFT code, with a search for lower electronic states (120 atoms): 77 s on one H100.", "search for a molecule's low forms with the learned potential OrbMol-v2, 3 runs (5 to 13 atoms): 9 to 28 s each on 8 vCPUs (AMD EPYC, Intel Xeon).", "r²SCAN+rVV10 relaxation of a molecule in our DFT code, with the learned potential OrbMol-v2 choosing the steps, 3 runs (4 to 13 atoms): 17 to 47 s each on 16 vCPUs (AMD EPYC, Intel Xeon).", "r²SCAN+rVV10 single point of a molecule in our DFT code, with a search for lower electronic states, 2 runs (4 to 5 atoms): 38 to 41 s each on 8 vCPUs (AMD EPYC).", "rev-vdW-DF2 single point of a molecule in our DFT code, with a search for lower electronic states, 2 runs (4 to 5 atoms): 18 to 23 s each on 8 vCPUs (AMD EPYC).", "RPBE single point of a molecule in our DFT code, with a search for lower electronic states, 2 runs (4 to 5 atoms): 12 s each on 8 vCPUs (AMD EPYC).", "HSE06-D3(BJ) single point of a molecule in our DFT code, with a search for lower electronic states (4 atoms): 23 s on 8 vCPUs (AMD EPYC).", "ωB97M-V single point of a molecule in our DFT code, with a search for lower electronic states (4 atoms): 57 s on 8 vCPUs (AMD EPYC).", "HSE06-D3(BJ) single point in our DFT code, with a search for lower electronic states (115 atoms): 23 s on one H200.", "ωB97M-V single point in our DFT code, with a search for lower electronic states (115 atoms): 60 s on one H200.", "r²SCAN+rVV10 single point of a molecule in our DFT code, with a search for lower electronic states (13 atoms): 87 s on 16 vCPUs (AMD EPYC).", "rev-vdW-DF2 single point of a molecule in our DFT code, with a search for lower electronic states (13 atoms): 51 s on 16 vCPUs (Intel Xeon).", "RPBE single point of a molecule in our DFT code, with a search for lower electronic states (13 atoms): 56 s on 16 vCPUs (Intel Xeon).", "HSE06-D3(BJ) single point of a molecule in our DFT code, with a search for lower electronic states (13 atoms): 198 s on 16 vCPUs (Intel Xeon).", "ωB97M-V single point of a molecule in our DFT code, with a search for lower electronic states (13 atoms): 233 s on 16 vCPUs (AMD EPYC).", "HSE06-D3(BJ) single point of a molecule in our DFT code, with a search for lower electronic states (5 atoms): 12 s on one H100.", "ωB97M-V single point of a molecule in our DFT code, with a search for lower electronic states (5 atoms): 16 s on one H200.", "HSE06-D3(BJ) single point in our DFT code, with a search for lower electronic states (115 atoms): 547 s on 16 vCPUs (AMD EPYC).", "ωB97M-V single point in our DFT code, with a search for lower electronic states (115 atoms): 2,744 s on 16 vCPUs (AMD EPYC)."]}